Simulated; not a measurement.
{"series": "Core levels after adsorption of the compounds MCl5 on bare α-Al₂O₃(0001)", "what_changes": "the central atom M", "about": "These values are gathered from the members' own records, and the series may have further members that aren't given here. A pair of members is compared in the methods that have both. The methods disagree on it if two put it in opposite orders, each by more than any stated margin, and it's otherwise too close to tell if one is within that margin. Signs are counted likewise. A percentage is null where the mean size is within the margin. Agreement between methods doesn't show that they're right.", "quantities": [{"quantity": "shift of the named atom's line from the free molecule's, in eV", "methods_and_checks": ["Plane-wave PAW DFT in VASP 6.6.1, as the difference of total energies with and without a core hole, corrected on a surface for the hole's periodic images. Each functional takes the same structure, which r²SCAN+rVV10 in our DFT code relaxed, mostly from a learned potential's proposal. Each element's binding energies are tied to one measured line, so the functionals' agreement on their size shows little, and it's their changes between members that test them. The runs have a frozen core, and on our test molecules r²SCAN's 2p shifts of Al, Si, P and S were on average 6 to 7% larger than all-electron PySCF's, by up to 0.6 eV, and some metals' were off by as large a share or more. A small shift whose initial- and final-state parts nearly cancel can be off by a larger one. A member with unlike atoms of an element gives the sort that its note names. Unless the quantity names an element, that atom can be of another element from one member to the next, as the one that binds comes first. Outside metals each face has its own zero, its vacuum level, so a change of binding energy between faces includes that of their potentials, and spectra wouldn't show it as it stands. Members can differ in their site and coverage, and their own records have the known errors."], "members": [{"member": "NbCl5", "note": "3d5/2 of Nb in NbCl5, bonded to 5 Cl, and to 3 O of the surface; counted from free NbCl5's Nb bonded to 5 Cl; its own record has a doubt; its sort is unchecked against measurements. Its energy was slow to settle, probably as electrons drifted into a level that the hole pulls down, so every functional's value may include some or all of that transfer. Its values, but for PBEsol's, are from a second start, which stops sooner, with less transfer of electrons, and where a transfer is real the first may be the better.", "HSE06": -1.52, "PBEsol": -1.67}, {"member": "TaCl5", "note": "4f7/2 of Ta in TaCl5, bonded to 5 Cl, and to 3 O of the surface; counted from free TaCl5's Ta bonded to 5 Cl; its own record has a doubt; its sort is unchecked against measurements. Its energy was slow to settle, probably as electrons drifted into a level that the hole pulls down, so every functional's value may include some or all of that transfer. Its values, but for PBEsol's, are from a second start, which stops sooner, with less transfer of electrons, and where a transfer is real the first may be the better.", "HSE06": -1.36, "PBEsol": -1.47}]}, {"quantity": "Cl 2p3/2 binding energy from the clean face's vacuum level, in eV", "methods_and_checks": ["Plane-wave PAW DFT in VASP 6.6.1, as the difference of total energies with and without a core hole, corrected on a surface for the hole's periodic images. Each functional takes the same structure, which r²SCAN+rVV10 in our DFT code relaxed, mostly from a learned potential's proposal. Each element's binding energies are tied to one measured line, so the functionals' agreement on their size shows little, and it's their changes between members that test them. The runs have a frozen core, and on our test molecules r²SCAN's 2p shifts of Al, Si, P and S were on average 6 to 7% larger than all-electron PySCF's, by up to 0.6 eV, and some metals' were off by as large a share or more. A small shift whose initial- and final-state parts nearly cancel can be off by a larger one. A member with unlike atoms of an element gives the sort that its note names. Unless the quantity names an element, that atom can be of another element from one member to the next, as the one that binds comes first. Outside metals each face has its own zero, its vacuum level, so a change of binding energy between faces includes that of their potentials, and spectra wouldn't show it as it stands. Members can differ in their site and coverage, and their own records have the known errors."], "members": [{"member": "NbCl5", "note": "2p3/2 of Cl in NbCl5, bonded to Nb, and to Al of the surface; its sort is unchecked against measurements", "r²SCAN": 204.64, "HSE06": 204.7, "PBEsol": 204.64}, {"member": "TaCl5", "note": "2p3/2 of Cl in TaCl5, bonded to Ta, and to Al of the surface; its sort is unchecked against measurements", "r²SCAN": 204.76, "HSE06": 204.79, "PBEsol": 204.76}], "agreement": {"margin": 0.1, "all methods": {"on_each_member's_sign": {"agree": 2, "disagree": 0}, "on_each_pair's_order": {"agree": 0, "disagree": 0, "too_close_to_tell": 1}}, "HSE06 against r²SCAN": {"on_each_member's_sign": {"agree": 2, "disagree": 0}, "on_each_pair's_order": {"agree": 0, "disagree": 0, "too_close_to_tell": 1}, "mean_difference": 0.045, "mean_absolute_difference_as_percent_of_the_mean_size": 0.0, "mean_absolute_difference_in_changes_between_members_as_percent_of_their_mean_size": 25.0}, "PBEsol against r²SCAN": {"on_each_member's_sign": {"agree": 2, "disagree": 0}, "on_each_pair's_order": {"agree": 1, "disagree": 0}, "mean_difference": 0.0, "mean_absolute_difference_as_percent_of_the_mean_size": 0.0, "mean_absolute_difference_in_changes_between_members_as_percent_of_their_mean_size": 0.0}}}, {"quantity": "shift from the substrate's own line, of a surface atom that the species has changed, in eV", "methods_and_checks": ["Plane-wave PAW DFT in VASP 6.6.1, as the difference of total energies with and without a core hole, corrected on a surface for the hole's periodic images. Each functional takes the same structure, which r²SCAN+rVV10 in our DFT code relaxed, mostly from a learned potential's proposal. Each element's binding energies are tied to one measured line, so the functionals' agreement on their size shows little, and it's their changes between members that test them. The runs have a frozen core, and on our test molecules r²SCAN's 2p shifts of Al, Si, P and S were on average 6 to 7% larger than all-electron PySCF's, by up to 0.6 eV, and some metals' were off by as large a share or more. A small shift whose initial- and final-state parts nearly cancel can be off by a larger one. A member with unlike atoms of an element gives the sort that its note names. Unless the quantity names an element, that atom can be of another element from one member to the next, as the one that binds comes first. Outside metals each face has its own zero, its vacuum level, so a change of binding energy between faces includes that of their potentials, and spectra wouldn't show it as it stands. Members can differ in their site and coverage, and their own records have the known errors."], "members": [{"member": "NbCl5", "note": "1s of surface O bonded to 3 Al, and to Nb of the species; its sort is unchecked against measurements", "r²SCAN": 0.93, "HSE06": 1.02, "PBEsol": 0.89}, {"member": "TaCl5", "note": "1s of surface O bonded to 3 Al, and to Ta of the species; its sort is unchecked against measurements", "r²SCAN": 1.01, "HSE06": 1.08, "PBEsol": 0.98}], "agreement": {"margin": 0.1, "all methods": {"on_each_member's_sign": {"agree": 2, "disagree": 0}, "on_each_pair's_order": {"agree": 0, "disagree": 0, "too_close_to_tell": 1}}, "HSE06 against r²SCAN": {"on_each_member's_sign": {"agree": 2, "disagree": 0}, "on_each_pair's_order": {"agree": 0, "disagree": 0, "too_close_to_tell": 1}, "mean_difference": 0.08, "mean_absolute_difference_as_percent_of_the_mean_size": 8.2, "mean_absolute_difference_in_changes_between_members_as_percent_of_their_mean_size": null}, "PBEsol against r²SCAN": {"on_each_member's_sign": {"agree": 2, "disagree": 0}, "on_each_pair's_order": {"agree": 0, "disagree": 0, "too_close_to_tell": 1}, "mean_difference": -0.035, "mean_absolute_difference_as_percent_of_the_mean_size": 3.6, "mean_absolute_difference_in_changes_between_members_as_percent_of_their_mean_size": null}}}]}